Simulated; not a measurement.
{"formula": "Ce3CuSiS7", "space_group": "P6_3", "property": "band gap", "method": {"name": "HSE06, without phonons or spin–orbit coupling", "program": "dft", "known_error": "We have no test on such magnets, and in our tests on 44 magnetic insulators of 3d metals HSE06 missed the measured gap by 0.7 eV on average."}, "notes": ["The least direct gap is taken within one spin.", "HSE06's band edges were sought on its k-mesh, at points where the ground state's bands lie at or near their edges, and where its own levels pointed to a narrower gap. So a place that symmetry doesn't fix is usually taken from those bands, and is only rough.", "Coordinates of k are in the reciprocal axes of the conventional cell.", "The remaining notes are on the crystal's structure and ground state.", "r²SCAN leaves the 4f electron of trivalent Ce at the Fermi level, which can make an insulator a metal. A partly filled 4f shell has several states in r²SCAN, and a calculation can end in one that is up to 0.1 eV per atom above the lowest.", "r²SCAN can choose the wrong magnetic order, or give one to a crystal that really has none."], "caution": "The crystal's structure or ground state is in some doubt; see the notes after the results.", "structure": {"cell": {"a": 10.251, "c": 5.823}, "sites": [["Ce", "6c", 0.1257, 0.3571, 0], ["Cu", "2a", 0, 0, 0.4729], ["Si", "2b", "1/3", "2/3", 0.5864], ["S", "2b", "1/3", "2/3", 0.2248], ["S", "6c", 0.0865, 0.2483, 0.4834], ["S", "6c", 0.1137, 0.5879, 0.7256]], "relaxed_in": "r²SCAN", "starting_structure": "a calculated one from the Materials Project"}, "values": {"band_gap_eV": 2.61, "gap_type": "indirect", "valence_top_at": "near k = (0, 0, 0.25)", "conduction_bottom_at": "K", "least_direct_gap_eV": 2.79, "least_direct_gap_at": "K"}, "ground_state": {"method": "r²SCAN", "program": "dft", "energy_above_hull_meV_per_atom": 0, "band_gap_eV": 0.81, "magnetic_order": "ferromagnetic", "kind_of_order_is_decided_in_this_method": false}, "notes_on_the_results": {"notes": ["Both edges belong to the majority spin.", "The remaining notes are on the crystal's structure and ground state.", "The magnetic order is undecided, since the runs disagree on how the lowest states rank.", "The magnetic order is in doubt, since the runs that ranked the orders may have filled the orbitals differently."]}, "run_times": {"this_property": ["HSE06 single point with band energies (24 atoms, 16 k-points, bands at 3 k-points, spin-polarised): 38 min on 16 vCPUs (AMD EPYC)."]}}